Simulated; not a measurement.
{"formula": "CaPdSn", "space_group": "Pnma", "property": "electric field gradients and quadrupole couplings", "method": {"name": "r²SCAN", "program": "our DFT code", "known_error": "In our tests on 74 crystals, 83 quadrupole couplings of various elements lay typically 10% from the measured ones, and within 25% four times in five, though small ones can be far off."}, "notes": ["The gradients are for atoms at rest. Vzz is the tensor's principal value of largest size. A coupling is the size of eQVzz/h, for the isotope's tabulated quadrupole moment Q (Stone, IAEA, INDC(NDS)-0833, 2021).", "Spin–orbit coupling is left out, which can move the gradients at and beside Sn. In our tests it moved some heavy elements' by next to nothing, and Bi's in Bi₂Se₃ by over half.", "The gradient at Pd is what is left of large parts that cancel. In our repeats of gradients over 0.3 × 10²¹ V/m² that passed our other checks, our DFT code's and VASP's sizes differed by over a quarter at 3 of 36 sites of Pd and 12 of 55 of Pt."], "caution": "Some of these results are doubtful; see the notes after them.", "structure": {"cell": {"a": 7.36, "b": 4.637, "c": 7.967}, "sites": [["Ca", "4c", 0.0192, 0.25, 0.1884], ["Pd", "4c", 0.2933, 0.25, 0.8961], ["Sn", "4c", 0.1699, 0.25, 0.575]], "relaxed_in": "r²SCAN", "starting_structure": "a calculated one from the Materials Project"}, "values": {"sites": {"Ca": {"Vzz_1e21_V_per_m2": 1.02, "asymmetry": 0.4, "Vzz_axis": "at 29° to its shortest bond (to Pd)", "isotope": "43Ca", "quadrupole_coupling_size_MHz": 1.01, "highest_NQR_line_MHz": 0.212}, "Pd": {"Vzz_1e21_V_per_m2": 7.39, "asymmetry": 0.29, "isotope": "105Pd", "quadrupole_coupling_size_MHz": 118, "highest_NQR_line_MHz": 34.8}, "Sn": {"Vzz_1e21_V_per_m2": 11.5, "asymmetry": 0.57}}}, "ground_state": {"method": "r²SCAN", "program": "our DFT code", "energy_above_hull_meV_per_atom": 0, "magnetic_order": "none"}, "notes_on_the_results": {"notes": ["At Pd and Sn, a coarser mesh of k-points may change the gradient by up to a quarter, or by 0.04 × 10²¹ V/m² where it is small.", "The remaining notes are on the crystal's structure and ground state.", "Learned potentials relaxed some other structures of this formula and put them higher, and DFT didn't calculate them, so one may still be lower."]}, "run_times": {"this_property": ["Our DFT code, r²SCAN single point with electric field gradients (12 atoms, 672 k-points): 16 s on 16 vCPUs (AMD EPYC).", "Our DFT code, r²SCAN single point with electric field gradients (12 atoms, 320 k-points): 30 s on 4 vCPUs (AMD EPYC).", "Together these used 6.3 vCPU-minutes."]}}